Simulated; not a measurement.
{"formula": "K2BaHgCl6", "space_group": "R3", "property": "refractive index and optical absorption", "method": {"name": "r²SCAN+rVV10 by independent particles, moved to HSE06's gap, without excitons, local fields, phonons or spin–orbit coupling", "program": "dft", "known_error": "In our tests on 54 crystals with direct gaps over 1.2 eV, it missed the refractive index measured below the gap by 3% on average, while Abbe numbers were about a quarter too high, and absorption near the edge was often only half the measured."}, "notes": ["If p, d or f levels of Hg form a band edge, spin–orbit coupling mixes them, which can brighten a weak or forbidden transition, though not one that parity forbids.", "The onsets rest on HSE06's gap, which is too narrow in such halides, and leave out excitons, which lower a real edge and so take back part of that error. In our tests on five, that gap lay from 1.5 eV under the measured edge of absorption to 0.3 above it.", "Coordinates of k are in the reciprocal axes of the conventional cell.", "The remaining notes are on the crystal's structure and ground state.", "The gap of a halide in r²SCAN+rVV10 is typically 25 to 35% too narrow, by our tests."], "structure": {"cell": {"a": 7.619, "c": 19.016}, "sites": [["K", "3a", 0, 0, 0], ["K", "3a", 0, 0, 0.4974], ["Ba", "3a", 0, 0, 0.2178], ["Hg", "3a", 0, 0, 0.7139], ["Cl", "9b", 0.0065, 0.3941, 0.4492], ["Cl", "9b", 0.0713, 0.6931, 0.2897]], "relaxed_in": "r²SCAN+rVV10", "starting_structure": "a calculated one from the Alexandria database"}, "values": {"refractive_index_at_long_wavelengths": 1.69, "electronic_permittivity": 2.86, "refractive_index_at_589_nm": 1.72, "refractive_index_at_589_nm_by_polarisation": {"across c": 1.73, "along c": 1.71}, "birefringence_at_long_wavelengths": 0.015, "birefringence_at_589_nm": 0.016, "abbe_number": 30, "onset_of_direct_absorption_at_1_per_μm_eV": 4.58, "onset_above_band_gap_eV": 0.23, "onset_of_direct_absorption_at_10_per_μm_eV": 4.76, "direct_absorption_at_589_nm_per_μm": 0, "efficiency_of_an_ideal_solar_cell_0.5_μm_thick_by_direct_absorption_percent": 0.0}, "ground_state": {"method": "r²SCAN+rVV10", "program": "dft", "energy_above_hull_meV_per_atom": 91, "magnetic_order": "none"}, "notes_on_the_results": {"notes": ["Every transition is moved up by 0.86 eV, which makes the least direct gap 4.58 eV, as in HSE06. The band gap in HSE06 is 4.35 eV, and without phonons nothing is absorbed between the two.", "The transition across r²SCAN+rVV10's least direct gap, at a point near k = (0, 0.06, 0.14), is weak: its Kane energy 2|p|²/m is 0.11 eV, as a mean over polarisations (0.13 across c and 0.07 along c). That is summed over the 2 transitions within about 0.03 eV of the lowest. The first transition at that point whose mean Kane energy is 1 eV or more lies 0.30 eV higher.", "Up to 12 eV, the mean ε₂, smoothed by 0.1 eV, has 5 peaks, of which the lowest in energy and the most prominent are 2.1 at 5.3 eV, 3.3 at 6.5 eV, 3.4 at 8.8 eV and 3.1 at 10.1 eV."]}, "run_times": {"this_property": ["HSE06 single point with band energies (10 atoms, 16 k-points, bands at 4 k-points): 31 s on 16 vCPUs (Intel Xeon).", "r²SCAN+rVV10 single point with independent-particle optics (10 atoms, 4×4×4 k-mesh, 106 bands, k·p interpolation between the k-points): 55 s on 4 vCPUs (Intel Xeon).", "r²SCAN+rVV10 single point with independent-particle optics (10 atoms, 4×4×4 k-mesh, 1 k-point for the optics, 32 empty bands): 40 s on 4 vCPUs (Intel Xeon).", "Together these used 15 vCPU-minutes."]}}